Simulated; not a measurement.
{"formula": "Sc4N2S3", "space_group": "C2/m", "property": "electronic permittivity and Born charges", "method": {"name": "HSE06 perturbation theory, with the ions held, on the structure from r²SCAN", "program": "dft", "known_error": "In our tests of HSE06 on 19 crystals without moments, the electronic permittivity was typically 2% from the measured one, and at worst 35% too low."}, "notes": ["The indices and the reflectance, at normal incidence, hold well below the gap and above the vibrations, and the polarisability is by Clausius and Mossotti's relation. A single permittivity is a mean over directions, and the single index and the reflectance follow from the mean electronic permittivity. The principal indices are listed lowest first, and the birefringence is their spread.", "Tensors have x along a and y in the plane of a and b, and a Born tensor is that of the atom at its site's listed position, with a row for each direction of the field. An element's sites are numbered in the structure's order.", "The structure's stability wasn't tested in HSE06.", "The remaining notes are on the crystal's structure and ground state.", "The gap in r²SCAN is typically 20 to 30% too narrow, by our tests."], "structure": {"cell": {"a": 12.094, "b": 3.582, "c": 9.165, "beta": 127.75}, "sites": [["Sc", "4i", 0.2345, 0, 0.3511], ["Sc", "4i", 0.4386, 0, 0.1515], ["N", "4i", 0.3597, 0, 0.6346], ["S", "2a", 0, 0, 0], ["S", "4i", 0.1741, 0, 0.7803]], "relaxed_in": "r²SCAN", "starting_structure": "a calculated one from the Materials Project"}, "values": {"electronic_permittivity": 6.36, "refractive_index": 2.52, "principal_refractive_indices": [2.472, 2.532, 2.56], "birefringence": 0.088, "reflectance_below_the_gap": 0.187, "electronic_polarisability_Å3_per_formula_unit": 24.0, "electronic_permittivity_tensor": [[6.35, 0, 0.12], [0, 6.55, 0], [0.12, 0, 6.17]], "born_charges_e": [{"site": "Sc1", "mean": 3.71, "tensor": [[2.77, 0, -0.34], [0, 4.1, 0], [-0.24, 0, 4.26]]}, {"site": "Sc2", "mean": 3.68, "tensor": [[4.34, 0, 0.68], [0, 3.55, 0], [0.64, 0, 3.14]]}, {"site": "N", "mean": -3.68, "tensor": [[-3.03, 0, -0.96], [0, -3.44, 0], [-0.93, 0, -4.56]]}, {"site": "S1", "mean": -2.49, "tensor": [[-2.4, 0, 0.54], [0, -2.55, 0], [0.5, 0, -2.53]]}, {"site": "S2", "mean": -2.46, "tensor": [[-2.87, 0, 0.35], [0, -2.94, 0], [0.27, 0, -1.57]]}]}, "ground_state": {"method": "r²SCAN", "program": "dft", "energy_above_hull_meV_per_atom": 43, "magnetic_order": "none"}, "run_times": {"this_property": ["HSE06 single point (9 atoms, 30 k-points): 9 s on 16 vCPUs (Intel Xeon).", "HSE06 DFPT permittivity and Born charges with their ground state (9 atoms, 30 k-points, further k-points of its own for the field's response): 2.9 min on 16 vCPUs (Intel Xeon).", "Together these used 48 vCPU-minutes."]}}